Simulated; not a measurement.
{"formula": "Sr3SbN", "space_group": "P6_3/mmc", "property": "electric field gradients and quadrupole couplings", "method": {"name": "r²SCAN+rVV10", "program": "dft", "known_error": "In our tests on 74 crystals, 83 quadrupole couplings of various elements lay typically 10% from the measured ones, and within 25% four times in five, though small ones can be far off."}, "notes": ["The gradients are for atoms at rest. Vzz is the tensor's principal value of largest size. A coupling is the size of eQVzz/h, for the isotope's tabulated quadrupole moment Q (Stone, IAEA, INDC(NDS)-0833, 2021).", "Spin–orbit coupling is left out, which can move the gradients at and beside Sb. In our tests it moved some heavy elements' by next to nothing, and Bi's in Bi₂Se₃ by over half.", "The remaining notes are on the crystal's structure and ground state.", "Without spin–orbit coupling, a narrow gap in r²SCAN+rVV10 of a compound of Sb, Te, Hg or Tl can be too wide as well as too narrow."], "structure": {"cell": {"a": 7.191, "c": 6.295}, "sites": [["Sr", "6h", 0.8439, 0.6878, 0.25], ["Sb", "2c", "1/3", "2/3", 0.25], ["N", "2a", 0, 0, 0]], "relaxed_in": "r²SCAN+rVV10", "starting_structure": "a calculated one from the Alexandria database"}, "values": {"sites": {"Sr": {"Vzz_1e21_V_per_m2": 5.9, "asymmetry": 0.27, "isotope": "87Sr", "quadrupole_coupling_size_MHz": 43.5, "highest_NQR_line_MHz": 7.21}, "Sb": {"Vzz_1e21_V_per_m2": 7.17, "asymmetry": 0.0, "Vzz_axis": "along c", "isotope": "121Sb", "quadrupole_coupling_size_MHz": 94.2, "highest_NQR_line_MHz": 28.3}, "N": {"Vzz_1e21_V_per_m2": -1.95, "asymmetry": 0.0, "isotope": "14N", "quadrupole_coupling_size_MHz": 0.964, "highest_NQR_line_MHz": 0.723}}}, "ground_state": {"method": "r²SCAN+rVV10", "program": "dft", "energy_above_hull_meV_per_atom": 28, "magnetic_order": "none"}, "notes_on_the_results": {"notes": ["By Löwdin's projections, Sb's p orbital along the axis of Vzz holds 1.32 electrons, and the two across it 1.33 each on average. These counts move charge from anions to cations, so they compare only between sites with like neighbours, and to about 0.03 electron. In our tests an imbalance of under 0.2 electron followed the gradient poorly.", "The remaining notes are on the crystal's structure and ground state.", "The crystal lies 28 meV per atom above another structure of this formula, one from the Materials Project in space group Pm-3m."]}, "run_times": {"this_property": ["r²SCAN+rVV10 single point with electric field gradients (10 atoms, 162 k-points): 14 s on 4 vCPUs (AMD EPYC).", "r²SCAN+rVV10 single point (10 atoms, 162 k-points): 19 s on 4 vCPUs (AMD EPYC).", "Together these used 2.2 vCPU-minutes."]}}